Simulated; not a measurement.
{"series": "TiCpCl3* → Ti(cyclo[CCHCHCHCH])Cl3* + H* (Cp is cyclopentadienyl, C5H5), on the clean faces of conductors", "what_changes": "the face", "about": "These values are gathered from the members' own records, and the series may have further members that aren't given here. A pair of members is compared in the methods that have both. The methods disagree on it if two put it in opposite orders, each by more than any stated margin, and it's otherwise too close to tell if one is within that margin. Signs are counted likewise. A percentage is null where the mean size is within the margin. Agreement between methods doesn't show that they're right.", "quantities": [{"quantity": "the reaction's energy, in eV", "methods_and_checks": ["Plane-wave PAW DFT. rev-vdW-DF2 made the structures and vibrations, from starts that learned potentials proposed, and r²SCAN+rVV10, optB88-vdW and RPBE are single points on those structures. optB88-vdW is close kin to rev-vdW-DF2, so their agreement shows little, and RPBE has no dispersion, so it binds large fragments too weakly. A star marks what is adsorbed. Each fragment is alone in its cell on a clean face, where a film that grows is crowded and rough. Energies are electronic, with no zero-point energy unless they say so. Against 9 binding energies of H, O and small molecules on Ru, Rh and Ir, derived from measurements, the mean absolute error was 0.33 eV (29% of the mean size) in rev-vdW-DF2, 0.49 (43%) in r²SCAN+rVV10, 0.33 (29%) in optB88-vdW and 0.29 (25%) in RPBE. In rev-vdW-DF2, all of them were too strong. RPBE's error is mostly that of NH₃ and two alkanes, which it binds too weakly or not at all. In rev-vdW-DF2, 7 differences between them of over 0.2 eV (0.61 on average) were 25% off, and 100% had the right sign. So rev-vdW-DF2 missed our pass mark (0.2 eV and 25%, with differences under 50% off and 85% right in sign). Trends between faces are barely tested. No measured case had a halogen, a precursor or a large ligand, or was on Mo or a compound. In all 26 whole reactions that were checked against tabulated enthalpies (of metal halides, carbonyls and RuO₄), all four methods put the way from the gaseous precursor to the film too far uphill, by a mean 1.6 to 1.9 eV a molecule (47% to 57% of the mean size). Their spread doesn't show this error, and how it's shared among the steps is unknown."], "members": [{"member": "Al₃Ti(110)", "note": "TiCpCl3* is taken as it lands from the gas, with no full bond from its Ti to the slab. A form with one may be much lower, and may be the one in which it lands on another face. TiCpCl3* has a moment in r²SCAN+rVV10 that differs from rev-vdW-DF2's by over 2 μB, so that energy may include the slab's own magnetism.", "rev-vdW-DF2": -0.48, "r²SCAN+rVV10": -0.3, "optB88-vdW": -0.38, "RPBE": 0.33}, {"member": "C49-TiSi₂(021)", "note": "TiCpCl3* is taken as it lands from the gas, with no full bond from its Ti to the slab. A form with one may be much lower, and may be the one in which it lands on another face. ", "rev-vdW-DF2": -0.8, "r²SCAN+rVV10": -0.72, "optB88-vdW": -0.83, "RPBE": -0.66}, {"member": "C54-TiSi₂(111)", "note": "TiCpCl3* is taken as it lands from the gas, with no full bond from its Ti to the slab. A form with one may be much lower, and may be the one in which it lands on another face.", "rev-vdW-DF2": -0.15, "r²SCAN+rVV10": -0.18, "optB88-vdW": -0.14, "RPBE": 0.14}, {"member": "C54-TiSi₂(131)", "note": "Ti(cyclo[CCHCHCHCH])Cl3* has a ring that lies on the slab, and holds its Ti by only one carbon, so it's well on the way to splitting. ", "rev-vdW-DF2": -0.05, "r²SCAN+rVV10": -0.06, "optB88-vdW": 0.06, "RPBE": 0.4}, {"member": "TiN(100)", "note": "TiCpCl3* is taken as it lands from the gas, with no full bond from its Ti to the slab. A form with one may be much lower, and may be the one in which it lands on another face. ", "rev-vdW-DF2": -0.44, "r²SCAN+rVV10": -0.46, "optB88-vdW": -0.5, "RPBE": 0.69}, {"member": "TiSi(210)", "note": "Ti(cyclo[CCHCHCHCH])Cl3* is 0.19 eV higher in rev-vdW-DF2 in the lowest pose found with no bond past the usual limit.", "rev-vdW-DF2": -0.32, "r²SCAN+rVV10": -0.22, "optB88-vdW": -0.17, "RPBE": 0.26}, {"member": "Ti₅Si₃(0001)", "note": "TiCpCl3* is taken as it lands from the gas, with no full bond from its Ti to the slab. A form with one may be much lower, and may be the one in which it lands on another face. TiCpCl3* has no spin in r²SCAN+rVV10, which would make the slab a stronger magnet. Its energy includes rev-vdW-DF2's change with spin less the clean slab's, of -0.01 eV. TiCpCl3* had the program's warning on its electronic state: unconfirmed state. Ti(cyclo[CCHCHCHCH])Cl3* has no spin in r²SCAN+rVV10, which would make the slab a stronger magnet. Its energy includes rev-vdW-DF2's change with spin less the clean slab's, of -0.04 eV. Ti(cyclo[CCHCHCHCH])Cl3* had the program's warning on its electronic state: changed order, unconfirmed state. Ti(cyclo[CCHCHCHCH])Cl3* is 0.88 eV higher in rev-vdW-DF2 in the lowest pose found with no bond past the usual limit. H* has no spin in r²SCAN+rVV10, which would make the slab a stronger magnet. Its energy includes rev-vdW-DF2's change with spin less the clean slab's, of -0.03 eV. H* had the program's warning on its electronic state: changed order, unconfirmed state.", "rev-vdW-DF2": -2.32, "r²SCAN+rVV10": -2.31, "optB88-vdW": -2.06, "RPBE": -1.33}, {"member": "γ-TiAl(110)", "note": "TiCpCl3* is taken as it lands from the gas, with no full bond from its Ti to the slab. A form with one may be much lower, and may be the one in which it lands on another face. TiCpCl3* has a moment, but r²SCAN+rVV10 would make the whole slab a magnet. So that method ran without spin, and its energy includes rev-vdW-DF2's change with spin, of -0.10 eV. TiCpCl3* has a moment in RPBE that differs from rev-vdW-DF2's by over 2 μB, so that energy may include the slab's own magnetism.", "rev-vdW-DF2": -0.82, "optB88-vdW": -0.73, "RPBE": 0.01}]}, {"quantity": "the barrier, as the rise from the reactants to the highest of them, the top and the products, in eV", "methods_and_checks": ["Plane-wave PAW DFT. rev-vdW-DF2 made the structures and vibrations, from starts that learned potentials proposed, and r²SCAN+rVV10, optB88-vdW and RPBE are single points on those structures. optB88-vdW is close kin to rev-vdW-DF2, so their agreement shows little, and RPBE has no dispersion, so it binds large fragments too weakly. A star marks what is adsorbed. Each fragment is alone in its cell on a clean face, where a film that grows is crowded and rough. Energies are electronic, with no zero-point energy unless they say so. Against 15 barriers of small molecules on Ru, Rh, Ir and NiAl, derived from measurements (three are those of functionals that match molecular beams, one of them RPBE), the mean absolute error was 0.41 eV (46% of the mean size) in rev-vdW-DF2, 0.50 (55%) in r²SCAN+rVV10, 0.35 (39%) in optB88-vdW and 0.16 (18%) in RPBE. On average rev-vdW-DF2 put the 7 from the gas 0.56 eV (77%) too low, the 5 splittings on the surface 0.29 eV (31%) too low and the 3 recombinations 0.28 eV (22%) too high. In rev-vdW-DF2, 29 differences between them of over 0.2 eV (0.87 on average) were 58% off, and 86% had the right sign. So rev-vdW-DF2 missed our pass mark (0.2 eV and 25%, with differences under 50% off and 85% right in sign). RPBE met it. Trends between faces are barely tested. No measured case had a halogen, a precursor or a large ligand, or was on Mo or a silicide. In all 26 whole reactions that were checked against tabulated enthalpies (of metal halides, carbonyls and RuO₄), all four methods put the way from the gaseous precursor to the film too far uphill, by a mean 1.6 to 1.9 eV a molecule (47% to 57% of the mean size). Their spread doesn't show this error, and how it's shared among the steps is unknown."], "members": [{"member": "Al₃Ti(110)", "note": "TiCpCl3* is taken as it lands from the gas, with no full bond from its Ti to the slab. A form with one may be much lower, and may be the one in which it lands on another face. TiCpCl3* has a moment in r²SCAN+rVV10 that differs from rev-vdW-DF2's by over 2 μB, so that energy may include the slab's own magnetism. The top has a moment in r²SCAN+rVV10 that differs from rev-vdW-DF2's by over 2 μB, so that energy may include the slab's own magnetism.", "rev-vdW-DF2": 1.0, "r²SCAN+rVV10": 1.03, "optB88-vdW": 1.14, "RPBE": 1.69}, {"member": "C49-TiSi₂(021)", "note": "Further bonds part past its top. TiCpCl3* is taken as it lands from the gas, with no full bond from its Ti to the slab. A form with one may be much lower, and may be the one in which it lands on another face. ", "rev-vdW-DF2": 0.85, "r²SCAN+rVV10": 1.05, "optB88-vdW": 0.91, "RPBE": 1.05}, {"member": "C54-TiSi₂(111)", "note": "TiCpCl3* is taken as it lands from the gas, with no full bond from its Ti to the slab. A form with one may be much lower, and may be the one in which it lands on another face.", "rev-vdW-DF2": 0.96, "r²SCAN+rVV10": 1.02, "optB88-vdW": 1.05, "RPBE": 1.36}, {"member": "C54-TiSi₂(131)", "note": "Ti(cyclo[CCHCHCHCH])Cl3* has a ring that lies on the slab, and holds its Ti by only one carbon, so it's well on the way to splitting. On PET-MAD the molecule broke as it landed in 17 of 112 tries, so it probably also has a faster way to split than this one.", "rev-vdW-DF2": 1.7, "r²SCAN+rVV10": 1.66, "optB88-vdW": 1.64, "RPBE": 1.37}, {"member": "TiN(100)", "note": "TiCpCl3* is taken as it lands from the gas, with no full bond from its Ti to the slab. A form with one may be much lower, and may be the one in which it lands on another face. ", "rev-vdW-DF2": 0.46, "r²SCAN+rVV10": 0.68, "optB88-vdW": 0.59, "RPBE": 1.51}, {"member": "TiSi(210)", "note": "Ti(cyclo[CCHCHCHCH])Cl3* is 0.19 eV higher in rev-vdW-DF2 in the lowest pose found with no bond past the usual limit. ", "rev-vdW-DF2": 1.13, "r²SCAN+rVV10": 1.12, "optB88-vdW": 1.18, "RPBE": 1.19}, {"member": "Ti₅Si₃(0001)", "note": "On the lowest proposed path DFT found no saddle, and its start relaxed straight to the products. TiCpCl3* is taken as it lands from the gas, with no full bond from its Ti to the slab. A form with one may be much lower, and may be the one in which it lands on another face. TiCpCl3* has no spin in r²SCAN+rVV10, which would make the slab a stronger magnet. Its energy includes rev-vdW-DF2's change with spin less the clean slab's, of -0.01 eV. TiCpCl3* had the program's warning on its electronic state: unconfirmed state. Ti(cyclo[CCHCHCHCH])Cl3* has no spin in r²SCAN+rVV10, which would make the slab a stronger magnet. Its energy includes rev-vdW-DF2's change with spin less the clean slab's, of -0.04 eV. Ti(cyclo[CCHCHCHCH])Cl3* had the program's warning on its electronic state: changed order, unconfirmed state. Ti(cyclo[CCHCHCHCH])Cl3* is 0.88 eV higher in rev-vdW-DF2 in the lowest pose found with no bond past the usual limit. H* has no spin in r²SCAN+rVV10, which would make the slab a stronger magnet. Its energy includes rev-vdW-DF2's change with spin less the clean slab's, of -0.03 eV. H* had the program's warning on its electronic state: changed order, unconfirmed state. The top has no spin in r²SCAN+rVV10, which would make the slab a stronger magnet. Its energy includes rev-vdW-DF2's change with spin less the clean slab's, of -0.01 eV. The top had the program's warning on its electronic state: unconfirmed state. On PET-MAD the molecule broke as it landed in 40 of 112 tries, so it probably also has a faster way to split than this one.", "r²SCAN+rVV10": 0.76, "RPBE": 0.84}, {"member": "γ-TiAl(110)", "note": "TiCpCl3* is taken as it lands from the gas, with no full bond from its Ti to the slab. A form with one may be much lower, and may be the one in which it lands on another face. TiCpCl3* has a moment, but r²SCAN+rVV10 would make the whole slab a magnet. So that method ran without spin, and its energy includes rev-vdW-DF2's change with spin, of -0.10 eV. TiCpCl3* has a moment in RPBE that differs from rev-vdW-DF2's by over 2 μB, so that energy may include the slab's own magnetism. The top has a moment, but r²SCAN+rVV10 would make the whole slab a magnet. So that method ran without spin, and its energy includes rev-vdW-DF2's change with spin, of -0.02 eV. The top has a moment in RPBE that differs from rev-vdW-DF2's by over 2 μB, so that energy may include the slab's own magnetism.", "optB88-vdW": 1.19, "RPBE": 1.73}]}]}